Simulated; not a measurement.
{"material": "amorphous SiO₂/largely crystalline HfO₂ with an oxide layer of 75% Ge and 25% Ca", "family": "dipole layers between amorphous silica and largely crystalline hafnia", "design": {"dopant": "Ge", "codopant": "Ca", "share": 25}, "added_cations_1e14_per_cm2": {"Ca": 1.81, "Ge": 5.44}, "method": "Learned potentials made this structure. NEP89 quenched the two films, and PET-MAD relaxed them, and then, with every mass set to 25 u, melted the middle of the stack at 5000 K, held it at 3200 K for 4.5 ps, cooled it to 1400 K in 9 ps and then to 100 K, and relaxed it. r²SCAN at 500 eV (PAW, Γ point, dipole correction) then relaxed it for up to 12 steps, towards 0.12 eV/Å. Atoms tagged 0 stayed where the potentials put them, and those tagged 2 moved as one body. The undoped stacks' and crystalline oxides' values were calculated beforehand in the DFT code, with the same PAW files. A threshold shift is the vacuum step of a blank, which is the same stack with a layer of HfO₂, less this stack's.", "check_against_measurements": "This method missed its check: for six elements, differences between mean shifts were 0.32 V off, where 0.25 was allowed and predicting no change gives 0.44. That supports a large change's direction, and not its size. The other quantities are unchecked. No measured shift was compared for Ca. No measured shift was compared for Ge.", "limits": "There is no silicon channel, gate metal or fixed charge, and the layer was put at the interface by hand. The potentials have no explicit long-range electrostatics. PET-MAD's energies favour large dipoles more than r²SCAN's do, so it probably exaggerates differences between layers. The slab's free faces can set its gap. The melt's height is fixed by an assumed volume for each oxide, which the added thickness mostly repeats.", "note": "This is one small glass. Its step scatters from glass to glass by 0.6 to 1.2 V, depending on the layer, so only the mean of many is a prediction. A state's shares are as the DFT code divides it among the atoms, and another division would give other shares.", "zero_of_the_shifts": "The blank only adds HfO₂ to HfO₂, which should shift nothing, yet its vacuum step lies 0.26 ± 0.05 V from that of the stack with no layer, for an unknown cause. So the zero of these shifts is unsure by about that much, and those from the blank were mostly more negative than the measured ones. This layer's mean shift is negative from the blank and positive from the stack with no layer, so the calculation doesn't show which way it moves a threshold.", "threshold_shift_of_all_cells_V": {"mean": -0.26, "standard_error": 0.087, "cells": 128, "mean_from_the_stack_with_no_layer": 0.005}, "r2SCAN": {"vacuum_step_hafnia_less_silica_eV": -1.711, "slab_gap_eV": 3.877, "highest_filled_state_shares": {"O": 0.95, "Si": 0.0, "Hf": 0.02, "Ge": 0.02, "Ca": 0.01}, "lowest_empty_state_shares": {"O": 0.59, "Si": 0.02, "Hf": 0.16, "Ge": 0.23, "Ca": 0.01}, "threshold_shift_V": 0.071, "largest_force_left_eV_per_angstrom": 0.088, "dopants": {"Ca": {"effective_coordination_number": 5.92, "oxygen_bond_angstrom": 2.412, "share_of_its_oxygens_on_Si": 0.08, "share_of_its_oxygens_on_Hf": 0.83}, "Ge": {"effective_coordination_number": 4.01, "oxygen_bond_angstrom": 1.767, "share_of_its_oxygens_on_Si": 0.35, "share_of_its_oxygens_on_Hf": 0.52}}, "Si_O_Si_bridges": 41, "oxygens_on_one_Si": 14, "O_O_bonds": 0}, "HSE06_on_that_structure": {"vacuum_step_hafnia_less_silica_eV": -1.809, "slab_gap_eV": 4.995}, "structure_from_the_learned_potentials": {"cell_angstrom": [10.5, 10.5, 29.0], "elements": "O O Si O Si O Si O O O O Si O Si O O Si O O O O O O Si O O O O Si O O O Si Si Si O O Si O O Si O Si O O Si Si O O Si O Si Si O Si Si O O O O O O O O O O O Si O O Si Si O O Hf Hf O O O Hf Hf O O O O Hf Hf O Hf O Hf Hf O O O O O O O Hf Hf O O O O O O O O O Hf Hf O O O Hf Hf O O Hf O Hf O O O O Hf O Hf Hf O Hf Hf O O O O O Hf O Hf O O O O O O Ge O O O Ge Ge Ca O Ge O O O Ge O O Ca O Ge O", "tags": "0000110011101101010100000011000010000101101100111010111101000110010010101112212211121221222121112122111121111221121212222122211122211222121212211111111111111111111111", "positions_angstrom": [[2.664, 7.051, 7.476], [5.564, 3.476, 7.947], [6.219, 0.589, 6.977], [2.446, 10.055, 8.887], [4.286, 4.426, 11.744], [6.852, 10.207, 10.421], [6.163, 3.412, 6.446], [1.375, 8.033, 5.443], [8.835, 8.241, 14.392], [6.602, 6.786, 10.047], [10.229, 6.918, 12.458], [8.824, 4.387, 7.264], [4.865, 5.947, 11.838], [8.199, 3.726, 14.405], [7.292, 1.156, 8.089], [0.789, 5.526, 10.518], [5.41, 6.345, 5.953], [3.983, 7.194, 9.766], [6.736, 7.254, 5.644], [10.497, 10.242, 9.705], [0.376, 8.959, 7.694], [8.032, 5.595, 7.944], [9.531, 3.603, 8.505], [0.558, 3.048, 8.527], [3.46, 4.846, 8.525], [6.916, 9.828, 6.242], [0.022, 0.369, 16.384], [6.606, 2.356, 10.442], [0.179, 8.973, 6.096], [4.008, 6.889, 5.259], [3.392, 2.081, 8.547], [5.607, 4.732, 5.629], [1.248, 4.171, 11.236], [7.649, 8.38, 6.434], [3.836, 6.4, 8.403], [9.908, 4.815, 6.124], [5.872, 1.86, 5.98], [9.608, 9.52, 13.613], [5.21, 6.528, 7.552], [1.066, 8.018, 10.204], [9.916, 0.286, 11.049], [7.77, 8.082, 8.045], [5.215, 7.163, 10.815], [9.166, 6.951, 9.988], [9.162, 8.438, 5.797], [3.307, 0.58, 7.925], [7.878, 6.817, 9.031], [0.502, 1.033, 11.935], [3.263, 7.131, 16.018], [0.934, 4.253, 6.018], [2.694, 4.379, 11.952], [4.21, 3.451, 8.811], [7.39, 1.115, 9.749], [5.604, 0.81, 12.44], [1.061, 9.235, 9.114], [6.147, 9.869, 11.869], [0.987, 2.714, 5.397], [4.533, 3.653, 10.361], [1.383, 4.032, 7.548], [1.86, 5.415, 5.385], [4.829, 0.07, 7.673], [1.182, 3.07, 10.021], [8.83, 1.321, 10.46], [2.594, 0.757, 6.47], [7.766, 3.491, 6.465], [8.397, 5.322, 14.145], [0.278, 0.039, 5.589], [2.464, 6.873, 5.856], [5.167, 8.616, 11.516], [0.528, 1.597, 7.778], [0.037, 6.908, 10.848], [1.073, 1.298, 6.248], [6.04, 7.145, 16.082], [4.409, 3.513, 19.909], [6.338, 6.988, 18.398], [2.494, 8.747, 23.32], [1.024, 8.75, 21.927], [4.954, 10.462, 20.042], [8.995, 8.758, 21.72], [2.496, 1.745, 23.32], [8.903, 8.644, 19.599], [2.434, 10.29, 19.357], [7.631, 7.008, 19.929], [1.349, 10.498, 23.741], [7.368, 8.696, 18.048], [2.495, 5.243, 23.318], [10.412, 3.496, 22.205], [4.828, 1.452, 17.94], [7.749, 5.249, 23.304], [3.793, 6.996, 23.69], [5.158, 6.998, 22.215], [3.663, 1.643, 19.494], [3.792, 10.496, 23.695], [4.815, 4.434, 15.529], [9.622, 3.017, 14.943], [1.819, 2.083, 18.608], [8.995, 1.748, 21.722], [4.685, 5.686, 17.914], [1.027, 5.246, 21.922], [5.156, 10.497, 22.217], [3.522, 5.4, 19.567], [4.669, 8.875, 17.872], [7.459, 1.669, 17.886], [9.9, 1.997, 18.016], [3.741, 8.751, 21.734], [2.318, 9.711, 16.499], [7.641, 0.021, 19.793], [1.791, 1.38, 14.521], [2.0, 4.654, 18.598], [6.271, 8.749, 21.921], [5.159, 3.496, 22.214], [8.711, 5.219, 19.559], [7.622, 3.529, 19.887], [6.273, 1.746, 21.928], [10.094, 6.931, 20.045], [10.414, 6.998, 22.203], [3.591, 8.71, 19.689], [9.046, 7.001, 23.672], [6.602, 10.495, 23.739], [7.748, 8.749, 23.306], [8.999, 5.25, 21.719], [8.67, 1.489, 16.206], [1.348, 3.498, 23.741], [9.044, 0.0, 23.683], [3.745, 1.744, 21.734], [10.331, 8.853, 18.182], [0.703, 0.165, 18.369], [0.692, 9.268, 14.039], [7.75, 1.746, 23.31], [10.41, 0.0, 22.207], [3.793, 3.493, 23.69], [6.317, 0.019, 18.282], [8.606, 1.864, 19.676], [6.273, 5.249, 21.92], [6.604, 3.501, 23.735], [1.351, 6.995, 23.736], [4.953, 7.052, 20.063], [9.043, 3.499, 23.676], [0.266, 2.121, 13.512], [3.745, 5.244, 21.734], [6.764, 8.847, 15.066], [1.027, 1.749, 21.925], [6.604, 6.999, 23.734], [10.158, 0.133, 20.065], [9.278, 0.539, 14.174], [0.317, 3.782, 12.485], [5.15, 3.539, 12.789], [3.809, 8.786, 16.29], [6.924, 9.294, 13.169], [7.303, 10.435, 16.098], [0.283, 6.417, 15.413], [1.273, 10.393, 15.241], [9.718, 6.552, 14.132], [5.994, 3.525, 17.415], [7.352, 3.049, 15.621], [6.313, 2.405, 12.178], [10.244, 3.41, 20.133], [9.376, 9.56, 12.006], [7.372, 5.398, 17.992], [4.626, 5.979, 16.092], [2.475, 7.194, 19.22], [10.009, 4.74, 17.991], [0.772, 6.686, 17.621], [7.795, 2.924, 13.016], [0.642, 3.482, 18.579], [4.83, 9.412, 15.075]]}, "structure_after_r2SCAN": {"cell_angstrom": [10.5, 10.5, 29.0], "elements": "O O Si O Si O Si O O O O Si O Si O O Si O O O O O O Si O O O O Si O O O Si Si Si O O Si O O Si O Si O O Si Si O O Si O Si Si O Si Si O O O O O O O O O O O Si O O Si Si O O Hf Hf O O O Hf Hf O O O O Hf Hf O Hf O Hf Hf O O O O O O O Hf Hf O O O O O O O O O Hf Hf O O O Hf Hf O O Hf O Hf O O O O Hf O Hf Hf O Hf Hf O O O O O Hf O Hf O O O O O O Ge O O O Ge Ge Ca O Ge O O O Ge O O Ca O Ge O", "tags": "0000110011101101010100000011000010000101101100111010111101000110010010101112212211121221222121112122111121111221121212222122211122211222121212211111111111111111111111", "positions_angstrom": [[2.664, 7.051, 7.476], [5.564, 3.476, 7.947], [6.219, 0.589, 6.977], [2.446, 10.055, 8.887], [4.282, 4.423, 11.744], [6.842, 10.198, 10.391], [6.163, 3.412, 6.446], [1.375, 8.033, 5.443], [8.909, 8.266, 14.352], [6.596, 6.778, 10.034], [10.281, 6.939, 12.424], [8.824, 4.387, 7.264], [4.896, 5.93, 11.844], [8.218, 3.757, 14.324], [7.292, 1.156, 8.089], [0.8, 5.551, 10.453], [5.41, 6.345, 5.953], [3.973, 7.178, 9.778], [6.736, 7.254, 5.644], [10.488, 10.278, 9.661], [0.376, 8.959, 7.694], [8.032, 5.595, 7.944], [9.531, 3.603, 8.505], [0.558, 3.048, 8.527], [3.46, 4.846, 8.525], [6.916, 9.828, 6.242], [0.108, 0.433, 16.272], [6.575, 2.344, 10.422], [0.179, 8.973, 6.096], [4.008, 6.889, 5.259], [3.392, 2.081, 8.547], [5.607, 4.732, 5.629], [1.253, 4.21, 11.196], [7.649, 8.38, 6.434], [3.836, 6.4, 8.403], [9.908, 4.815, 6.124], [5.872, 1.86, 5.98], [9.661, 9.547, 13.559], [5.21, 6.528, 7.552], [1.062, 8.051, 10.197], [9.926, 0.309, 11.014], [7.77, 8.082, 8.045], [5.217, 7.147, 10.813], [9.158, 6.955, 9.986], [9.162, 8.438, 5.797], [3.307, 0.58, 7.925], [7.875, 6.815, 9.025], [0.526, 1.059, 11.884], [3.323, 7.163, 15.91], [0.934, 4.253, 6.018], [2.687, 4.423, 11.931], [4.21, 3.451, 8.811], [7.382, 1.114, 9.741], [5.616, 0.784, 12.435], [1.056, 9.256, 9.105], [6.157, 9.854, 11.842], [0.987, 2.714, 5.397], [4.526, 3.651, 10.361], [1.383, 4.032, 7.548], [1.86, 5.415, 5.385], [4.829, 0.07, 7.673], [1.197, 3.079, 10.012], [8.811, 1.332, 10.469], [2.594, 0.757, 6.47], [7.766, 3.491, 6.465], [8.422, 5.353, 14.073], [0.278, 0.039, 5.589], [2.464, 6.873, 5.856], [5.172, 8.598, 11.52], [0.528, 1.597, 7.778], [0.045, 6.926, 10.811], [1.073, 1.298, 6.248], [6.094, 7.167, 15.985], [4.459, 3.543, 19.78], [6.389, 7.014, 18.288], [2.551, 8.78, 23.204], [1.08, 8.782, 21.811], [5.012, 10.492, 19.93], [9.051, 8.791, 21.603], [2.553, 1.778, 23.204], [8.952, 8.68, 19.477], [2.49, 10.321, 19.241], [7.685, 7.042, 19.817], [1.405, 10.531, 23.625], [7.428, 8.719, 17.934], [2.552, 5.276, 23.202], [10.468, 3.529, 22.088], [4.868, 1.465, 17.825], [7.805, 5.281, 23.188], [3.85, 7.028, 23.574], [5.215, 7.03, 22.098], [3.717, 1.667, 19.373], [3.849, 10.529, 23.579], [4.857, 4.459, 15.411], [9.648, 3.052, 14.846], [1.879, 2.12, 18.494], [9.052, 1.78, 21.606], [4.727, 5.71, 17.799], [1.084, 5.278, 21.805], [5.213, 10.53, 22.101], [3.579, 5.432, 19.455], [4.727, 8.899, 17.759], [7.502, 1.704, 17.794], [9.955, 2.033, 17.908], [3.797, 8.784, 21.618], [2.399, 9.751, 16.393], [7.694, 0.042, 19.691], [1.882, 1.433, 14.43], [2.043, 4.693, 18.509], [6.327, 8.781, 21.805], [5.216, 3.529, 22.098], [8.759, 5.253, 19.447], [7.688, 3.559, 19.796], [6.329, 1.778, 21.812], [10.155, 6.964, 19.918], [10.47, 7.03, 22.087], [3.65, 8.745, 19.575], [9.102, 7.033, 23.556], [6.659, 10.528, 23.623], [7.804, 8.781, 23.19], [9.055, 5.282, 21.603], [8.715, 1.524, 16.11], [1.405, 3.53, 23.625], [9.1, 0.033, 23.566], [3.801, 1.777, 21.618], [10.374, 8.899, 18.058], [0.766, 0.201, 18.259], [0.75, 9.314, 13.962], [7.807, 1.779, 23.194], [10.467, 0.033, 22.091], [3.849, 3.525, 23.574], [6.381, 0.051, 18.174], [8.661, 1.892, 19.567], [6.329, 5.281, 21.804], [6.66, 3.533, 23.619], [1.407, 7.027, 23.619], [5.011, 7.084, 19.951], [9.1, 3.532, 23.559], [0.325, 2.158, 13.448], [3.801, 5.276, 21.618], [6.839, 8.863, 14.996], [1.083, 1.781, 21.809], [6.661, 7.032, 23.618], [10.217, 0.17, 19.948], [9.315, 0.572, 14.098], [0.305, 3.826, 12.435], [5.102, 3.491, 12.78], [3.88, 8.812, 16.172], [6.998, 9.281, 13.1], [7.355, 10.465, 16.019], [0.325, 6.423, 15.347], [1.362, 10.444, 15.14], [9.756, 6.567, 14.076], [6.022, 3.542, 17.317], [7.395, 3.078, 15.553], [6.288, 2.39, 12.156], [10.314, 3.437, 20.019], [9.417, 9.568, 11.958], [7.408, 5.417, 17.892], [4.679, 6.002, 15.977], [2.543, 7.23, 19.107], [10.054, 4.776, 17.885], [0.829, 6.719, 17.538], [7.772, 2.961, 12.951], [0.692, 3.516, 18.455], [4.909, 9.438, 14.966]]}, "run_times": ["melt and quench of 2 cells with the learned potential PET-MAD, 64 runs (166 atoms): 2,285 to 4,811 s each on 4 vCPUs (AMD EPYC, Intel Xeon).", "r²SCAN relaxation, 128 runs (166 atoms): 95 to 694 s each on 16 vCPUs (AMD EPYC, Intel Xeon).", "HSE06 single point, 4 runs (166 atoms): 393 to 558 s each on 16 vCPUs (AMD EPYC)."]}